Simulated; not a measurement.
{"formula": "LaYSn6", "space_group": "P4/mmm", "property": "plasma frequency and Fermi velocity", "method": {"name": "r²SCAN", "program": "The DFT code and BoltzTraP2 26.3.1", "known_error": "In our tests on 28 metals, its plasma frequencies missed the measured ones by 13% in the median and were mostly too high, most of all in the magnets Fe and FeSn, at 1.7 and 2.6 times the measured."}, "notes": ["BoltzTraP2 interpolated the bands from 1575 irreducible k-points. The sums over the Fermi surface are at 300 K, without spin–orbit coupling. The plasma frequency is Drude's, unscreened. All electrons are taken to have one mean free path λ, which isn't calculated. Correlations that make electrons heavier are left out.", "The remaining notes are on the crystal's structure and ground state.", "r²SCAN puts grey tin, the reference for Sn, about 0.1 eV per atom too far below white tin, the metal (against the real difference in Mehl et al., arXiv:2010.07168). So a metal's formation energy can be about 0.1 eV too high for each Sn atom, as our fit to measured intermetallics also finds, with a wide scatter. That changes its energy above the hull only where elemental Sn is a competing phase."], "structure": {"cell": {"a": 4.766, "c": 9.43}, "sites": [["La", "1a", 0, 0, 0], ["Y", "1b", 0, 0, 0.5], ["Sn", "1c", 0.5, 0.5, 0], ["Sn", "1d", 0.5, 0.5, 0.5], ["Sn", "4i", 0, 0.5, 0.2568]], "relaxed_in": "r²SCAN", "starting_structure": "a calculated one from the Alexandria database"}, "values": {"plasma_frequency_eV": 6.72, "rms_fermi_velocity_1e5_m_per_s": 9.16, "resistivity_times_mean_free_path_1e-16_ohm_m2": 11.0, "lowest_plasma_frequency_eV": 6.62, "highest_plasma_frequency_eV": 6.91, "resistivity_times_mean_free_path_along_best_axis_1e-16_ohm_m2": 10.4, "resistivity_times_mean_free_path_along_worst_axis_1e-16_ohm_m2": 11.2}, "ground_state": {"method": "r²SCAN", "program": "dft", "energy_above_hull_meV_per_atom": 38, "magnetic_order": "none"}, "notes_on_the_results": {"notes": ["The plasma frequency is 6.62 eV in the ab plane and 6.91 along c, with a root mean square of 6.72. On their own k-mesh, these sums have 0.55 states per eV and atom at the Fermi level.", "The resistivity times λ is 11.2 × 10⁻¹⁶ Ω m² in the ab plane and 10.4 along c, with a harmonic mean of 11.0."]}, "run_times": {"this_property": ["r²SCAN single point with band energies, 2 runs (8 atoms, 192 k-points): 13 s (bands at 50 k-points) and 13 s (bands at 105 k-points) on 4 vCPUs (AMD EPYC).", "r²SCAN single point with band energies, 7 runs (8 atoms, 192 k-points): from 9 s (bands at 252 k-points) to 29 s (bands at 1,575 k-points) on 16 vCPUs (AMD EPYC), summing to 1.7 min.", "BoltzTraP2, band interpolation and Boltzmann transport, 5 runs (8 atoms, 6 bands): from 6 s (50 irreducible k-points) to 22 s (1,575 irreducible k-points) on 4 vCPUs (AMD EPYC), summing to 60 s.", "Together these used 33 vCPU-minutes."]}}